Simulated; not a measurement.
{"formula": "EuZnSbF", "space_group": "P4/nmm", "property": "Bader charges", "method": {"name": "r²SCAN, with Bader's analysis of the density", "program": "our DFT code", "known_error": "In our tests on over 100 crystals, our DFT code's and VASP's mean charges of an element differed by 0.01 e in the median, and by about 0.3 e at most, in perchlorates, where our DFT code's match a calculation with all the electrons."}, "notes": ["A Bader charge is not an oxidation state: in a salt it's usually smaller, and in an alloy it also counts how the atoms share the space.", "Our own script averages the atoms' charges, and gives any maximum of the density on a bond between two like atoms of a non-metal or metalloid to those atoms.", "The values leave out spin–orbit coupling.", "The remaining notes are on the crystal's structure and ground state.", "r²SCAN can make the volume of a compound of divalent Eu 5% too small.", "r²SCAN puts europium's filled 4f states too high, so the real gap may be much wider than r²SCAN's.", "r²SCAN can choose the wrong magnetic order, or give one to a crystal that really has none."], "caution": "The crystal's structure or ground state is in some doubt; see the notes after the results.", "values": {"mean_charges_e": {"Eu": 1.57, "Zn": 0.33, "Sb": -1.04, "F": -0.86}, "mean_basin_volumes_Å3": {"Eu": 19.8, "Zn": 16.2, "Sb": 35.4, "F": 13.7}}, "structure": {"origin_choice": 2, "cell": {"a": 4.271, "c": 9.325}, "sites": [["Eu", "2c", 0.25, 0.25, 0.3564], ["Zn", "2a", 0.75, 0.25, 0], ["Sb", "2c", 0.25, 0.25, 0.8188], ["F", "2b", 0.75, 0.25, 0.5]], "relaxed_in": "r²SCAN", "starting_structure": "a calculated one from the Open Quantum Materials Database"}, "ground_state": {"method": "r²SCAN", "program": "our DFT code", "energy_above_hull_meV_per_atom": 0, "magnetic_order": "antiferromagnetic", "kind_of_order_is_decided_in_this_method": false}, "notes_on_the_results": {"notes": ["The remaining notes are on the crystal's structure and ground state.", "Going by its formulas, the lowest mixture of competing phases holds more trivalent Eu than the crystal does. r²SCAN binds that ion too weakly, and so puts the crystal too low against that mixture.", "The magnetic order is undecided, since the lowest states are too close to rank with confidence."]}, "run_times": {"this_property": ["Our DFT code, r²SCAN single point with Bader charges (16 atoms, 256 k-points, spin-polarised): 72 s on 16 vCPUs (AMD EPYC)."]}}